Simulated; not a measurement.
{"title": "A matched pair for the selective deposition of HfO₂: Hf(NMe₂)₄, with Hacac as the inhibitor, on W(110) and on AlN", "precursor": "Hf(NMe₂)₄ [tetrakis(dimethylamido)hafnium]", "inhibitor": "Hacac [acetylacetone (enol)]", "co-reactant": "H₂O [water]", "series": ["Selective deposition: Hf(NMe₂)₄ [tetrakis(dimethylamido)hafnium], after each inhibitor, on two surfaces. The first is bare W(110), and the second is AlN(0001), with NH₂ on three in four of the top Al atoms and NH₃ on the rest", "Selective deposition: Hf(NMe₂)₄ [tetrakis(dimethylamido)hafnium], after Hacac [acetylacetone (enol)], on two surfaces. The first is bare W(110), and the second is each member in turn"], "method": "Plane-wave PAW DFT, on periodic slabs. Learned potentials quenched any glass and proposed the poses and paths, and r²SCAN+rVV10 refined the lowest, so it gives the structures, bond lengths and charges. The other functionals' energies are single points on those structures, with hybrids only where the slab has a gap. A lower pose or path may exist, and only a few sorts of first reaction were searched. On a layer those were up to three sorts at what is left of the surface, and one attack on the inhibitor.", "known_errors": "Such calculations failed our test of whether they predict a measured selectivity. A kinetic rule, which we fixed beforehand, turned their energies into a call of growth on one surface, on the other, or with no selectivity. It was right for 22 of 50 published cases (44%), where always saying “no selectivity” is right for 25. Of the 25 selective cases it got 6 and had 3 backwards, and it called 9 of the other 25 selective. Where all the functionals agreed it was right for 19 of 38. On 24 further cases it got 11, as does that same guess. This tests the slabs, the energies and that rule together, and says nothing of any one energy's accuracy. The simpler comparisons of rates that are given here weren't tested themselves, and neither they nor the methods' agreement should be read as a forecast of whether or where a film grows. Each surface is one small, ideal patch, which is taken to stay as it is. A rate is that of the most reactive site that was found, however scarce, so a face with few such sites can seem as reactive as one with many. Steps, grain boundaries, dirt, later reactions, the precursor's decomposition in the gas and the growth of nuclei are left out, so a ratio of first steps' rates isn't a film's selectivity. This method's transition states missed our check against measurements: r²SCAN+rVV10 put 18 of 19, mostly of small molecules on silicon and metals, lower against the gas than experiments do, and was off by 0.38 eV on average (76% of their mean size, or 3.7 decades in a rate at 250 °C), and rev-vdW-DF2 by 0.30 eV (59%). A second check judged r²SCAN+rVV10's mean errors by pass marks that we fixed beforehand. Its measurements are mostly of small molecules, and its desorptions mostly of weakly bound ones, near 200 K. The 55 free-energy barriers to desorption from metals were 22% off, mostly too high, which passes, but is no better than guessing one value for all (rev-vdW-DF2 was 30% off, mostly too low, and misses). Without Au and Ag r²SCAN+rVV10's error is 32%, which would miss. The 31 on bare oxides and graphite were 18% off, which passes (rev-vdW-DF2 was 29% off, and misses). The 20 prefactors of desorption were 1.5 decades off, mostly too high, which only just passes, but is no better than guessing one value for all. The 16 free-energy barriers to a first reaction on metals were 26% off, mostly too low, which misses (rev-vdW-DF2 was 26% off, mostly too low, and misses). The 14 free-energy barriers to a layer's decomposition on metals were 51% off, mostly too high, which misses, and is no better than guessing one value for all (rev-vdW-DF2 was 50% off, and misses). The worst was four times too high, in a perfect layer that left its fragments no free site, and 3 more layers gave no value. The 10 chances that a precursor reacts at a collision were 4.2 decades off, too high in 8, which misses, and is no better than guessing one value for all (rev-vdW-DF2 was 4.0 decades off, too high in 8, and misses). About half of those references are our estimates from the dose that saturates a face, whereas the calculation is for its best site. The 12 chances that H₂ or CH₄ reacts at a collision with a metal were 1.6 decades off, too high in 12, which passes (rev-vdW-DF2 was 1.0 decades off, too high in 10, and passes). The 43 full layers' densities were 27% off, which misses. On metals the outcome was right for 42 of 43 molecules that react on heating, and 18 of 27 that leave whole, which misses. Another 5 of its slowest cases hadn't ended. No rate was checked for a precursor of Mo, Ru or Hf, on a native oxide, or for any precursor on a layer.", "definitions": "Energies are electronic ones, in eV, with no zero-point term. A binding energy, a top and a reaction energy count from the surface and the molecule apart, and are negative where they lie lower. A reaction's top is its highest saddle, or what stands in for one, and its products may lie higher still. Its barrier is that top above the whole molecule's bound state, as it's given. No barrier was searched between that state and the gas or a path's start, so the desorption barrier is taken as the binding's size. A reaction's values are those of the site where its path was followed, and its product may lie lower at another. A table of the fastest reaction's rates takes each method's own fastest at each temperature. But on a layer each reaction's way in from the gas was followed too, and gives the top where it's the harder step. A layer's loss counts from the intact layer, with any co-reactant apart. It's that of one of the better-held molecules, so a weaker one may go sooner, and the last ones later. A method that has no value for it is given r²SCAN+rVV10's in the fates. Those and the uptakes are a freshly dosed layer's, before any co-reactant. A star marks what is bound to the surface, and ·H a molecule or ligand that has taken up a hydrogen.", "rates": {"about": "Rates are by transition-state theory, from each named method's energies on r²SCAN+rVV10's structures, with a value for each temperature. The spread is the range of the methods' logarithms. rev-vdW-DF2 and optB88-vdW are close kin, so their agreement shows little. Gases are ideal, with their translation, rigid rotation, symmetry number and spin. Calculated vibrations are r²SCAN+rVV10's harmonic ones, of the whole molecule and of the surface's light atoms that it engages. A small imaginary one counts as real, and any under 50 cm⁻¹ is raised to that. Estimated vibrations come from a rule of ours, which turns a gas's rigid motions into soft vibrations and is fitted to calculated ones, so their prefactors are only typical ones. On 919 calculated states, most of them outside that fit, it misses the free energy's thermal part by 12% on average (about 13-fold in a rate at 280 °C), and by far more with bulky ligands, so it's shifted to match a like calculated state where there is one. For a bulky precursor that is bonded or reacting on an insulator's layer, that shift instead comes from fits of ours to how tightly its structure is held, made on about 4,000 calculated states. With each face left out in turn, they miss those states' thermal part by 5% on average (about threefold in a rate at 250 °C). They're less sure in the most crowded states, and at a top that is no saddle. On a conductor's layer the same fits are used, and are less sure, since they were made on insulators. They're corrected there by half of their mean miss on the clean face, for that precursor or else for others. Every site is taken to cover 0.2 nm², to match the calculated one, to ignore its neighbours and to trap each molecule that strikes it while it's empty. Desorption follows from that by detailed balance. “At once” marks a constant over kT/h, about 10¹³ s⁻¹, where this theory fails and no spread is given. A reaction's rate is how fast an unreacted site is converted for good, if that were its only reaction. A product can fall back until its by-product leaves, or until a further step uses it up, which is assumed to take a second. Only the time that a site spends unreacted is counted, so a rate can exceed that step's. A layer's group that leaves as a molecule counts as lost only once it's in the gas. An H atom that splits off an arriving molecule on a metal is assumed not to return. The rate includes the wait for a molecule, so it can't exceed the collisions, and methods that all reach that limit may still differ on the barrier. Tunnelling, other conformers and a weakly bound molecule's free gliding are left out, so the spread isn't the whole error. These are single steps on an ideal face, and not rates of growth.", "celsius": [150, 250, 350], "pressures_Pa": {"precursor": 10, "inhibitor": 100, "co-reactant": 100}}, "surfaces": {"W(110)": {"is": "bare W(110)", "work_function_eV": {"r²SCAN+rVV10": 4.99}}, "AlN": {"is": "AlN(0001), with NH₂ on three in four of the top Al atoms and NH₃ on the rest", "note": "The slab is undoped, so the field of the crystal's spontaneous polarisation isn't screened by carriers. Its lowest empty level lies at its back, which narrows its gap and can take an adsorbate's electron.", "slab's_band_edges_from_the_vacuum_eV": {"r²SCAN+rVV10": {"highest_filled": -5.23, "lowest_empty": -2.34}, "HSE06-D3(BJ)": {"highest_filled": -5.87, "lowest_empty": -2.4}}}}, "precursor_on_the_clean_surfaces": {"W(110)": {"cell": "1.13 nm², 64 atoms before the gas, 3×3 k-points and 510 eV", "whole_molecule": {"held_by": "3 bonds between its Hf and the face's W and 3 bonds between its N and the face's W", "shortest_distances_Å": {"its Hf to the face's W": 2.97, "its N to the face's W": 2.3}, "its_most_stretched_bond": "Hf–N, by 7%", "bader_charge_of_the_bound_molecule_e": -0.37, "binding_energy_eV": {"r²SCAN+rVV10": -4.02, "rev-vdW-DF2": -3.41, "optB88-vdW": -3.36, "spread": "0.66 eV (16%)"}, "vibrations": "calculated", "desorption": {"log10_prefactor_per_second_at_250_C": 23.8, "log10_rate_constant_per_second": {"r²SCAN+rVV10": [-23.7, -14.6, -8.5], "rev-vdW-DF2": [-16.6, -8.8, -3.6], "optB88-vdW": [-15.9, -8.3, -3.2], "spread": [7.8, 6.3, 5.3]}}}, "fastest_reaction_by_r²SCAN+rVV10_at_250_C": {"equation": "Hf(NMe₂)₄ → C₈H₂₃HfN₄* + H*, by C–H scission", "sort": "scission of one of its C–H bonds", "lengths_at_its_top_Å": {"C–H, parting": 1.48}, "bader_charge_of_the_gas's_atoms_at_its_end_e": -1.24, "barrier_eV": {"r²SCAN+rVV10": 0.4, "rev-vdW-DF2": 0.37, "optB88-vdW": 0.44, "spread": "0.07 eV (18%)"}, "top_eV": {"r²SCAN+rVV10": -3.62, "rev-vdW-DF2": -3.04, "optB88-vdW": -2.92, "spread": "0.70 eV (19%)"}, "reaction_energy_eV": {"r²SCAN+rVV10": -4.89, "rev-vdW-DF2": -4.13, "optB88-vdW": -3.96, "spread": "0.93 eV (19%)"}, "vibrations": "calculated", "log10_prefactor_per_second_at_250_C": 13.2}, "log10_rate_of_the_fastest_reaction_per_site_per_second": {"r²SCAN+rVV10": [4.1, 4.1, 4.0], "rev-vdW-DF2": [4.1, 4.1, 4.0], "optB88-vdW": [4.1, 4.1, 4.0], "spread": [0.0, 0.0, 0.0]}, "other_reactions": [{"equation": "Hf(NMe₂)₄ → Hf(NMe₂)₃* + NMe₂*", "doubts": ["Some of these results are doubtful; see the notes after them."], "r²SCAN+rVV10": {"top_eV": -3.58, "reaction_energy_eV": -4.24}, "notes_on_the_results": {"doubts": ["At 250 °C its product mostly falls back.", "One of its bonds parts where no saddle was located, so its saddle is that of another stage."]}}]}, "AlN": {"cell": "1.00 nm², 144 atoms before the gas, 1×1 k-points and 510 eV", "whole_molecule": {"held_by": "no bond or hydrogen bond, going by distances", "shortest_distances_Å": {"its H to the face's H": 2.07}, "bader_charge_of_the_bound_molecule_e": 0.0, "binding_energy_eV": {"r²SCAN+rVV10": -0.78, "rev-vdW-DF2": -0.64, "optB88-vdW": -0.98, "HSE06-D3(BJ)": -0.8, "ωB97M-V": -0.89, "spread": "0.34 eV (44%)"}, "vibrations": "calculated", "desorption": {"log10_rate_constant_per_second": {"r²SCAN+rVV10": [11.8, "at once", "at once"], "rev-vdW-DF2": ["at once", "at once", "at once"], "optB88-vdW": [9.5, 11.5, 12.8], "HSE06-D3(BJ)": [11.6, "at once", "at once"], "ωB97M-V": [10.6, 12.4, "at once"]}}}, "fastest_reaction_by_r²SCAN+rVV10_at_250_C": {"equation": "N–H* + Hf(NMe₂)₄ → N–Hf(NMe₂)₃* + HNMe₂", "doubts": ["Some of these results are doubtful; see the notes after them."], "sort": "exchange of its NMe₂ with the face's N–H", "lengths_at_its_top_Å": {"N–H, parting": 1.39, "H–N, forming": 1.22, "Hf–N, forming": 2.54}, "barrier_eV": {"r²SCAN+rVV10": 0.66, "rev-vdW-DF2": 0.78, "optB88-vdW": 0.77, "HSE06-D3(BJ)": 0.74, "ωB97M-V": 0.71, "spread": "0.12 eV (18%)"}, "top_eV": {"r²SCAN+rVV10": -0.13, "rev-vdW-DF2": 0.14, "optB88-vdW": -0.21, "HSE06-D3(BJ)": -0.06, "ωB97M-V": -0.19, "spread": "0.35 eV (269%)"}, "reaction_energy_with_the_by_product_in_the_gas_eV": {"r²SCAN+rVV10": -1.3, "rev-vdW-DF2": -0.94, "optB88-vdW": -1.22, "HSE06-D3(BJ)": -1.4, "ωB97M-V": -1.63, "spread": "0.69 eV (53%)"}, "desorption_barrier_of_the_by_product_eV": "The products lie under 0.1 eV higher apart than where the path ended, which may be a strained state.", "vibrations": "calculated", "log10_prefactor_per_second_at_250_C": 11.1, "notes_on_the_results": {"doubts": ["A neighbouring proton served, and at the path's end its group hasn't got the reacting group's own in return.", "On its path the molecule comes near its periodic image, so the values include that contact."]}}, "log10_rate_of_the_fastest_reaction_per_site_per_second": {"r²SCAN+rVV10": [-4.1, -4.2, -4.2], "rev-vdW-DF2": [-7.3, -6.7, -6.3], "optB88-vdW": [-2.9, -3.2, -3.4], "HSE06-D3(BJ)": [-4.7, -4.6, -4.6], "ωB97M-V": [-2.8, -3.2, -3.5], "spread": [4.5, 3.5, 2.9]}}}, "inhibitor_on_the_clean_surfaces": {"W(110)": {"cell": "1.13 nm², 64 atoms before the gas, 3×3 k-points and 540 eV", "whole_molecule": {"held_by": "2 bonds between its O and the face's W and 6 bonds between its C and the face's W", "shortest_distances_Å": {"its O to the face's W": 2.01, "its C to the face's W": 2.2}, "its_most_stretched_bond": "C–O, by 11%", "bader_charge_of_the_bound_molecule_e": -1.36, "binding_energy_eV": {"r²SCAN+rVV10": -3.12, "rev-vdW-DF2": -2.61, "optB88-vdW": -2.42, "spread": "0.70 eV (22%)"}, "vibrations": "calculated", "desorption": {"log10_prefactor_per_second_at_250_C": 20.7, "log10_rate_constant_per_second": {"r²SCAN+rVV10": [-16.9, -9.7, -4.8], "rev-vdW-DF2": [-10.7, -4.7, -0.6], "optB88-vdW": [-8.5, -2.9, 0.9], "spread": [8.4, 6.8, 5.7]}}}, "fastest_reaction_by_r²SCAN+rVV10_at_250_C": {"equation": "Hacac → C₅H₇O₂* + H*, by C–H scission", "doubts": ["Some of these results are doubtful; see the notes after them."], "sort": "scission of one of its C–H bonds", "lengths_at_its_top_Å": {"C–H, parting": 1.46}, "bader_charge_of_the_gas's_atoms_at_its_end_e": -1.91, "barrier_eV": {"r²SCAN+rVV10": 0.19, "rev-vdW-DF2": 0.18, "optB88-vdW": 0.21, "spread": "0.03 eV (16%)"}, "reaction_energy_eV": {"r²SCAN+rVV10": -3.79, "rev-vdW-DF2": -3.2, "optB88-vdW": -3.02, "spread": "0.77 eV (20%)"}, "vibrations": "calculated", "log10_prefactor_per_second_at_250_C": 13.2, "notes_on_the_results": {"doubts": ["Its reaction energy is that of a lower form of the product, to which no way was calculated."]}}, "log10_rate_of_the_fastest_reaction_per_site_per_second": {"r²SCAN+rVV10": [5.4, 5.4, 5.3], "rev-vdW-DF2": [5.4, 5.4, 5.3], "optB88-vdW": [5.4, 5.4, 5.3], "spread": [0.0, 0.0, 0.0]}, "other_reactions": [{"equation": "Hacac → acac* + H*, by O–H scission", "r²SCAN+rVV10": {"reaction_energy_eV": -4.42}}]}, "AlN": {"cell": "1.00 nm², 144 atoms before the gas, 1×1 k-points and 540 eV", "whole_molecule": {"held_by": "no bond or hydrogen bond, going by distances", "shortest_distances_Å": {"its H to the face's H": 2.29}, "bader_charge_of_the_bound_molecule_e": -0.01, "binding_energy_eV": {"r²SCAN+rVV10": -0.62, "rev-vdW-DF2": -0.52, "optB88-vdW": -0.71, "HSE06-D3(BJ)": -0.58, "ωB97M-V": -0.68, "spread": "0.19 eV (31%)"}, "vibrations": "calculated", "desorption": {"log10_prefactor_per_second_at_250_C": 16.8, "log10_rate_constant_per_second": {"r²SCAN+rVV10": [10.7, 11.9, 12.6], "rev-vdW-DF2": [11.8, 12.8, "at once"], "optB88-vdW": [9.6, 11.0, 11.9], "HSE06-D3(BJ)": [11.2, 12.3, 13.0], "ωB97M-V": [9.9, 11.3, 12.1], "spread": [2.2, 1.8, null]}}}, "fastest_reaction_by_r²SCAN+rVV10_at_250_C": {"equation": "Hacac → C₅H₇O₂* + H*", "doubts": ["Some of these results are doubtful; see the notes after them."], "sort": "a reaction in which its O–H bond parts", "lengths_at_its_top_Å": {"O–H, parting": 0.98, "H–N, forming": 2.0}, "bader_charge_of_the_gas's_atoms_at_its_end_e": -0.34, "barrier_eV": {"r²SCAN+rVV10": 0.6, "rev-vdW-DF2": 0.61, "optB88-vdW": 0.58, "HSE06-D3(BJ)": 0.57, "ωB97M-V": 0.55, "spread": "0.06 eV (10%)"}, "reaction_energy_eV": {"r²SCAN+rVV10": -0.59, "rev-vdW-DF2": -0.48, "optB88-vdW": -0.66, "HSE06-D3(BJ)": -0.57, "ωB97M-V": -0.56, "spread": "0.18 eV (31%)"}, "vibrations": "calculated and estimated", "log10_prefactor_per_second_at_250_C": 12.9, "notes_on_the_results": {"doubts": ["A constrained structure stands in for its transition state, so its rate is rough. By r²SCAN+rVV10 at 250 °C its product mostly falls back, so its rate rests on the assumed further step, and would be higher if that is quicker."]}}, "log10_rate_of_the_fastest_reaction_per_site_per_second": {"r²SCAN+rVV10": [-5.9, -7.1, -7.8], "rev-vdW-DF2": [-7.3, -8.2, -8.8], "optB88-vdW": [-5.1, -6.4, -7.3], "HSE06-D3(BJ)": [-6.2, -7.3, -8.0], "ωB97M-V": [-6.3, -7.4, -8.1], "spread": [2.2, 1.8, 1.5]}, "other_reactions": [{"equation": "NH₂* + Hacac → acac* + NH₃", "doubts": ["Some of these results are doubtful; see the notes after them."], "r²SCAN+rVV10": {"reaction_energy_with_the_by_product_in_the_gas_eV": 0.7}, "notes_on_the_results": {"doubts": ["Its top is a constrained structure, and no saddle."]}}]}}, "inhibitor_layers": {"W(110)": {"form": "a layer of C₅H₇O₂ from Hacac, held by C–W and O–W bonds (Hacac → C₅H₇O₂* + ½ H₂)", "molecules_in_the_cell": 4, "molecules_per_nm2": 2.7, "height_Å": 4.1, "bonds_to_the_face": {"C–W": {"for_each_molecule": 4.0, "mean_Å": 2.34}, "O–W": {"for_each_molecule": 4.5, "mean_Å": 2.16}}, "share_of_the_face_hidden_from_above": 0.91, "widest_opening_from_above_Å": 1.3, "widest_opening_with_one_missing_Å": 5.1, "energy_of_adding_the_first_eV": {"r²SCAN+rVV10": -3.42, "rev-vdW-DF2": -3.03, "optB88-vdW": -3.04, "spread": "0.39 eV (11%)"}, "loss_by_H₂O": {"equation": "C₅H₇O₂* + H₂O → Hacac + OH*", "doubts": ["Some of these results are doubtful; see the notes after them."], "top_eV": {"r²SCAN+rVV10": 0.13, "rev-vdW-DF2": 0.26, "optB88-vdW": 0.24, "spread": "0.13 eV (100%)"}, "note": "In r²SCAN+rVV10 its top is crossed far faster than this, and the rate is set by the escape of what leaves.", "reaction_energy_with_the_by_product_adsorbed_eV": {"r²SCAN+rVV10": 0.06, "rev-vdW-DF2": 0.15, "optB88-vdW": 0.13, "spread": "0.09 eV"}, "reaction_energy_with_the_by_product_in_the_gas_eV": {"r²SCAN+rVV10": 2.45, "rev-vdW-DF2": 2.14, "optB88-vdW": 2.11, "spread": "0.34 eV (14%)"}, "the_same_with_the_product_settled_to_a_lower_form_which_the_rates_do_not_use_eV": {"r²SCAN+rVV10": 1.88, "rev-vdW-DF2": 1.63, "optB88-vdW": 1.62, "spread": "0.26 eV (14%)"}, "vibrations": "calculated", "notes_on_the_results": {"doubts": ["The layer is crowded, in that its weakest molecule gains 0.5 eV less than a lone one in r²SCAN+rVV10. Any one molecule's loss can relieve that, so a fast loss may only thin the layer."]}}}, "AlN": {"no_layer": "No layer was built, since by r²SCAN+rVV10 the whole molecule leaves within a second even at 100 °C, and no reaction that was found would leave a lasting product within an hour at 1 kPa and up to 400 °C."}}, "precursor_on_a_full_layer": {"W(110)": {"cell": "1.48 nm², with 140 atoms in the slab and its layer, 2×2 k-points and a cutoff of 540 eV", "whole_molecule": {"held_by": "no bond or hydrogen bond, going by distances", "shortest_distances_Å": {"its Hf to an inhibitor's H": 3.19}, "height_of_its_Hf_above_the_undisturbed_layer's_highest_heavy_atom_Å": 3.6, "bader_charge_of_the_bound_molecule_e": 0.02, "binding_energy_eV": {"r²SCAN+rVV10": -0.78, "rev-vdW-DF2": -0.64, "optB88-vdW": -0.93, "spread": "0.29 eV (37%)"}, "vibrations": "estimated", "desorption": {"log10_prefactor_per_second_at_250_C": 19.1, "log10_rate_constant_per_second": {"r²SCAN+rVV10": [11.1, 12.6, "at once"], "rev-vdW-DF2": [12.8, "at once", "at once"], "optB88-vdW": [9.3, 11.2, 12.5], "spread": [3.5, null, null]}}}, "fastest_reaction_by_r²SCAN+rVV10_at_250_C": {"equation": "Hf(NMe₂)₄ → C₈H₂₃HfN₄* + H*, by C–H scission", "doubts": ["Some of these results are doubtful; see the notes after them."], "sort": "scission of one of its C–H bonds", "lengths_at_its_top_Å": {"C–H, parting": 1.71}, "barrier_eV": {"r²SCAN+rVV10": 1.78, "rev-vdW-DF2": 1.83, "optB88-vdW": 1.87, "spread": "0.09 eV (5%)"}, "top_eV": {"r²SCAN+rVV10": 0.99, "rev-vdW-DF2": 1.19, "optB88-vdW": 0.94, "spread": "0.25 eV (25%)"}, "reaction_energy_eV": {"r²SCAN+rVV10": 0.07, "rev-vdW-DF2": 0.27, "optB88-vdW": 0.01, "spread": "0.26 eV"}, "vibrations": "estimated", "log10_prefactor_per_second_at_250_C": 10.7, "notes_on_the_results": {"doubts": ["By r²SCAN+rVV10 at 250 °C its H could return within a second, so its rate holds only if that H is carried off.", "Its saddle wasn't followed down to the reactants and the products.", "Its product has a HfC₈H₂₃N₄ with no bond to the face or the layer. Whether that would stay wasn't calculated."]}}, "log10_rate_of_the_fastest_reaction_per_site_per_second": {"r²SCAN+rVV10": [-15.1, -13.1, -11.7], "rev-vdW-DF2": [-17.5, -15.0, -13.3], "optB88-vdW": [-14.4, -12.5, -11.2], "spread": [3.1, 2.5, 2.1]}, "other_reactions": [{"equation": "Hf(NMe₂)₄ → Hf(NMe₂)₃* + NMe₂*", "doubts": ["Some of these results are doubtful; see the notes after them."], "r²SCAN+rVV10": {"top_eV": 1.17, "reaction_energy_eV": -0.08}, "notes_on_the_results": {"doubts": ["Its saddle wasn't followed down to the reactants and the products.", "The search moved inhibitors by up to 1.8 Å across the face, and the energies include that. No barrier to those moves was calculated, so the layer may block more than this shows."]}}]}}, "precursor_on_a_layer_with_one_molecule_missing": {"W(110)": {"cell": "1.48 nm², with 126 atoms in the slab and its layer, 2×2 k-points and a cutoff of 540 eV", "not_searched": ["No further reaction was searched, since in the learned potential the precursor reacts freely with the face itself."], "whole_molecule": {"held_by": "no bond or hydrogen bond, going by distances", "shortest_distances_Å": {"its H to the face's W": 2.52}, "height_of_its_Hf_above_the_undisturbed_layer's_highest_heavy_atom_Å": 2.5, "bader_charge_of_the_bound_molecule_e": 0.0, "binding_energy_eV": {"r²SCAN+rVV10": -0.92, "rev-vdW-DF2": -0.73, "optB88-vdW": -0.99, "spread": "0.26 eV (28%)"}, "vibrations": "estimated", "desorption": {"log10_prefactor_per_second_at_250_C": 19.1, "log10_rate_constant_per_second": {"r²SCAN+rVV10": [9.5, 11.3, 12.6], "rev-vdW-DF2": [11.8, "at once", "at once"], "optB88-vdW": [8.6, 10.6, 12.0], "spread": [3.2, null, null]}}}, "fastest_reaction_by_r²SCAN+rVV10_at_250_C": {"equation": "Hf(NMe₂)₄ → C₈H₂₃HfN₄* + H*, by C–H scission", "doubts": ["Some of these results are doubtful; see the notes after them."], "sort": "scission of one of its C–H bonds", "lengths_at_its_top_Å": {"C–H, parting": 1.57}, "barrier_eV": {"r²SCAN+rVV10": 0.4, "rev-vdW-DF2": 0.4, "optB88-vdW": 0.49, "spread": "0.09 eV (22%)"}, "top_eV": {"r²SCAN+rVV10": -0.51, "rev-vdW-DF2": -0.33, "optB88-vdW": -0.5, "spread": "0.18 eV (35%)"}, "reaction_energy_eV": {"r²SCAN+rVV10": -1.48, "rev-vdW-DF2": -1.13, "optB88-vdW": -1.3, "spread": "0.35 eV (24%)"}, "vibrations": "estimated", "log10_prefactor_per_second_at_250_C": 12.1, "notes_on_the_results": {"doubts": ["By r²SCAN+rVV10 at 250 °C its H could return within a second, so its rate holds only if that H is carried off."]}}, "log10_rate_of_the_fastest_reaction_per_site_per_second": {"r²SCAN+rVV10": [3.8, 2.7, 1.8], "rev-vdW-DF2": [1.9, 0.9, 0.3], "optB88-vdW": [3.7, 2.6, 1.7], "spread": [1.9, 1.8, 1.5]}}}, "comparison": {"about": "These are calculated steps on ideal slabs, and no forecast of whether or where a film grows, even where the methods agree. A rule that we built on such steps called 22 of 50 published cases of selective deposition rightly (44%), where always saying “no selectivity” gets 25. What follows comes from the same states as the rates above. The precursor's uptake is how often an empty site gains it for at least a second. Where the bound molecule stays that long, every collision is assumed to count, less any that a calculated saddle before that state turns back. Otherwise it's the collisions times the chance of its likeliest reaction that leaves its central atom there. It has a range where a product can fall back or carry that atom off, or where the whole molecule, if it ignored its neighbours, would fill most sites but leaves within a second, as the further step that uses that state up takes a second or no time. Where r²SCAN+rVV10 has a by-product leave within that second, its calculated exit is the further step, and gives no range. By our own criterion the inhibitor stays where a lone molecule takes the layer's form within 100 s at 100 Pa, and then can't return to the gas within a second. A form that loses an H to a metal, or an acidic one to a bare metallic nitride's N or a metal's adsorbed O (whose hop to the metal is assumed), stays instead unless it's over 0.2 eV uphill in free energy, with that H adsorbed or gone as H₂ at 0.1 Pa, and always where we lack the H's energy. The layer is then taken to be complete, unless heat removes one of its molecules, or takes one over the top of a scission on a metal (other than a β hydrogen's), within a second, which may only thin it, and the precursor then has no rate. Nor has it where a form that wouldn't last crosses such a top, or loses one of two fragments other than H, sooner than it returns to the gas. Otherwise, where no form stays the surface is taken to be clean, though a few molecules may still break there, and where only another form does, whose layer wasn't calculated, the precursor has no rate. A layer is full by our own cut-off on what a further molecule gains, and a missing molecule's site is as it was before the inhibitor came. Further bonds, cross-links and reactions of a molecule's leftover ligands are left out, and only a few sorts of loss were searched. A form that has given off a by-product is assumed not to return, though on a hydroxylated oxide it might, by taking a neighbouring OH's proton.", "the_inhibitor's_fate": {"W(110)": {"note": "These leave out its decomposition, which has no calculated rate.", "r²SCAN+rVV10": ["stays unless it decomposes", "stays unless it decomposes", "stays unless it decomposes"], "rev-vdW-DF2": ["stays unless it decomposes", "stays unless it decomposes", "stays unless it decomposes"], "optB88-vdW": ["stays unless it decomposes", "stays unless it decomposes", "stays unless it decomposes"]}, "AlN": {"r²SCAN+rVV10": ["reacts too slowly to stay", "reacts too slowly to stay", "reacts too slowly to stay"], "rev-vdW-DF2": ["reacts too slowly to stay", "reacts too slowly to stay", "reacts too slowly to stay"], "optB88-vdW": ["reacts too slowly to stay", "reacts too slowly to stay", "reacts too slowly to stay"], "HSE06-D3(BJ)": ["reacts too slowly to stay", "reacts too slowly to stay", "reacts too slowly to stay"], "ωB97M-V": ["reacts too slowly to stay", "reacts too slowly to stay", "reacts too slowly to stay"]}}, "log10_of_the_precursor's_uptake_on_W(110)_over_that_on_AlN": {"without the inhibitor": {"r²SCAN+rVV10": [8.2, 8.2, 8.2], "rev-vdW-DF2": [11.4, 10.8, 10.4], "optB88-vdW": [7.1, 7.3, 7.4], "spread": [4.3, 3.5, 3.0]}}, "at_250_C": {"the inhibitor": "By r²SCAN+rVV10, on W(110) the inhibitor stays unless it decomposes, and on AlN it reacts too slowly to stay. On W(110) the layer's form comes from scission of its O–H bond, but a lone molecule mostly reacts by scission of one of its C–H bonds, from which no way to that form was calculated. On W(110) no rate is given for the layer's loss by heat.", "without the inhibitor": "By r²SCAN+rVV10, on W(110) the precursor binds by 4.0 eV and stays, and is assumed to be taken up at every collision, which is an upper limit, as any barrier on its way in is left out. On AlN the precursor is taken up by reacting (N–H* + Hf(NMe₂)₄ → N–Hf(NMe₂)₃* + HNMe₂), at about 10^-4 s⁻¹. Its calculated uptake is at least tenfold faster on W(110) by all 3 methods."}}, "run_times": {"about": "Measured hours of all the calculations that this pair draws on, most of which other records share. A card is a GPU.", "programs": ["dft", "dft", "PET-MAD-S 1.6.0", "simple-dftd3 1.7"], "r²SCAN+rVV10": {"core_hours": 952.6}, "rev-vdW-DF2": {"core_hours": 117.37}, "optB88-vdW": {"core_hours": 119.61}, "HSE06-D3(BJ)": {"core_hours": 0.13, "card_hours": 0.06}, "ωB97M-V": {"core_hours": 0.33, "card_hours": 0.09}, "searches, and other runs": {"core_hours": 418.49, "card_hours": 0.18}}}